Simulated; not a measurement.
{"formula": "WO3", "space_group": "P2_1/c", "property": "point defect", "of": {"defect": "Gd on W's site", "site": ["W", "4e", 0.0331, 0.0301, 0.2807]}, "method": {"name": "r²SCAN supercell at one k-point, searched from several starting structures in PBEsol, relaxed in VASP, given its energies by single points in our DFT code, corrected for its size, and set against HSE06's band edges, with VASP's changes of energy in a larger supercell of 128 atoms, with the 4f electrons of Gd held in the core, as many as Gd³⁺ has, but only in VASP", "program": "VASP 6.6.1 for the supercells' structures, with our DFT code for their energies, our DFT code for the band edges and the permittivity, and pydefect 0.10.1 for the correction", "known_error": "This sort of defect wasn't checked systematically, but donors' levels deeper than 0.1 eV were 0.4 eV from measured ones on average, and anion vacancies' 0.6 eV; any level at which the 4f shell of Gd gains or loses an electron is missing, and so is any charge that needs one; formation energies were 0.5 eV off for Schottky and Frenkel pairs, nearly all in halides, and a like calculation of neutral oxygen vacancies was 0.8 eV off; those tests had no larger supercell. All those tests but the oxygen vacancies' had VASP's energies for the supercells, and not our DFT code's. The cells weren't relaxed again in our DFT code, which would usually change the energies only slightly."}, "notes": ["O₂ is taken as no richer than at 1000 K and 1 bar, and all else is at 0 K.", "The remaining notes are on the crystal's structure and ground state.", "The gap in r²SCAN is typically 20 to 30% too narrow, by our tests."], "caution": "Some of these results are doubtful; see the notes after them.", "values": {"host_band_gap_eV": 2.9, "stable_charges": null, "transition_levels": [{"charges": "+3/+2", "above_valence_band_eV": null, "below_conduction_band_eV": null}, {"charges": "+2/+1", "above_valence_band_eV": null, "below_conduction_band_eV": null}, {"charges": "+1/0", "above_valence_band_eV": null, "below_conduction_band_eV": null}, {"charges": "0/-1", "above_valence_band_eV": null, "below_conduction_band_eV": null}, {"charges": "-1/-3", "above_valence_band_eV": null, "below_conduction_band_eV": null}], "formation_energy_with_fermi_level_at_valence_band_top_eV": {"+3": 2.66, "+2": null, "+1": null, "0": null, "-1": null, "-3": 9.63}, "formation_energy_with_fermi_level_in_mid_gap_eV": null, "growth_for_these_energies": {"favours_the_defect": "most", "chemical_potentials_from_elements_at_0_K_eV": {"Gd": -8.58, "W": -5.95}, "in_equilibrium_with": ["O₂ gas at 1000 K and 1 bar", "solid Gd₂W₃O₁₂ from the Materials Project"]}, "unpaired_electrons_outside_4f_shells": {"+3": 0, "+2": 1, "+1": 0, "0": 1, "-1": 0, "-3": 0}}, "structure": {"cell": {"a": 7.341, "b": 7.554, "c": 10.603, "beta": 133.12}, "sites": [["W", "4e", 0.0331, 0.0301, 0.2807], ["W", "4e", 0.4688, 0.5255, 0.7168], ["O", "4e", 0.0229, 0.2406, 0.7353], ["O", "4e", 0.2134, 0.0106, 0.9951], ["O", "4e", 0.2238, 0.0355, 0.5055], ["O", "4e", 0.2787, 0.5339, 0.2787], ["O", "4e", 0.2801, 0.5336, 0.7807], ["O", "4e", 0.5026, 0.7405, 0.2206]], "relaxed_in": "r²SCAN", "starting_structure": "a measured one from the Crystallography Open Database"}, "ground_state": {"method": "r²SCAN", "program": "our DFT code", "energy_above_hull_meV_per_atom": 0, "magnetic_order": "none"}, "notes_on_the_results": {"notes": ["Charges from +3 to −3 were calculated, in a supercell of 64 atoms whose images lie 10.5 Å apart. There, at one mean-value k-point, away from Γ, VASP relaxed 108 defect structures with PBEsol, and then, with r²SCAN, the best at each charge that the defect held. A relaxation stops, often at its first step in the second functional, once it is predicted to gain under 4 meV more in the first or 8 meV in the second, and that gain is counted. One that runs out of steps may have up to 50 meV left. The size correction (after Kumagai and Oba) uses a static permittivity of 11 to over 200 by axis. Each of two sites of W had its own search through the charges. The numbers here are for the site W1, on which the defect costs least in r²SCAN, to within 0.05 eV, at a charge of 0.", "Aligned by the mean electrostatic potential, HSE06's valence-band top lies 0.67 eV below r²SCAN's, and its conduction-band bottom 0.30 eV above r²SCAN's, whose gap is 1.93 eV with the supercell's settings. These values leave out spin–orbit coupling, which narrows the ground state's gap by 0.08 eV. Unless it is said below, a deep level stays put while those edges move, so its depth changes by that edge's shift.", "The formation energies and levels are from single points in our DFT code with r²SCAN, at the same k-point, on the structures that VASP relaxed: the perfect cell's and the defect's at charges of +3, +2, +1, 0, −1 and −3. The elements' energies are our DFT code's too, as the chemical potentials are. The structures, the spins, the orbitals that decide which states count, the trapped hole's binding, the changes in the larger supercell and the relaxation that follows a capture are VASP's. So are r²SCAN's own gap and band edges above. Any other structure's energy is VASP's, plus the two codes' difference at the nearest of those charges. In our DFT code, Gd's seven 4f electrons are in the valence, with their spins parallel to any others.", "With r²SCAN, VASP also relaxed the states that are stable or nearly so in a larger supercell, of 128 atoms whose images lie 13.0 Å apart, and corrected them likewise. That changed their energies by +0.52 eV at +3, +0.15 eV at −2 with the hole trapped, −0.07 eV at −2 with the hole trapped in another way and −0.19 eV at −3. The results include those changes, while the structures, the relaxation that follows a capture and the energy of any state that wasn't run there are the first cell's. Counting from the valence-band top, the first cell alone gave (+3/+2) at 0.77 eV; (+2/+1) at 0.93 eV; (+1/0) at 1.30 eV; (0/−3) at 1.56 eV. Not all of that is settled. A still larger cell might move (+1/0), (0/−3) and the formation energy by up to as much again, either way.", "Not every state passed its checks in the larger supercell: at a charge of +2, the spin lay on other atoms there, or was shared otherwise among them; at a charge of +1, its atoms both began and ended in another arrangement there than the first cell's; at a charge of 0, its atoms both began and ended in another arrangement there than the first cell's; at a charge of −1, its atoms both began and ended in another arrangement there than the first cell's. So that cell gives no settled energy at a charge of +2, +1, 0 or −1. Any figure for those charges is only rough, and takes its change from the nearest states that passed, as +0.52 eV at +2, +0.52 eV at +1, +0.16 eV at 0 and −0.19 eV at −1. That leaves the list of stable charges, the formation energy in mid-gap and the levels (+3/+2), (+2/+1), (+1/0) and (0/−3) unsettled.", "At so high a charge as +3, a cell of twice the volume isn't known to be more accurate than the first, so what rests on its change there is less sure.", "At a charge of −3, it has 6 O at 2.16 to 2.32 Å, where W had 6 O at 1.76 to 2.17 Å. At a charge of 0, with one unpaired electron and 92% of the atoms' spin on two O, it has 6 O at 2.14 to 2.31 Å, where W had 6 O at 1.76 to 2.17 Å, and one O atom has moved 1.9 Å off its site. At a charge of +1, it has 6 O at 2.19 to 2.51 Å, where W had 6 O at 1.76 to 2.17 Å, and lies 0.4 Å off the site, and one O atom has moved 2.6 Å off its site. At a charge of +2, with one unpaired electron and 80% of the atoms' spin on three O, it has 6 O at 2.16 to 2.58 Å, where W had 6 O at 1.76 to 2.17 Å, and one O atom has moved 2.0 Å off its site. At a charge of +3, it has 5 O at 2.14 to 2.36 Å, where W had 6 O at 1.76 to 2.17 Å, and one O atom has moved 1.9 Å off its site.", "The following capture's numbers are only for information, and aren't settled, since the energy of one of its two charges isn't. At a charge of +1 the defect can capture an electron from the conduction-band bottom, which frees 1.96 eV. Its luminescence isn't settled, since with the atoms held the charge of 0 didn't stay on the defect, so these numbers are only for information. The atoms then move, and give 2.09 eV to phonons, which is more than that, so it gives off no light. Of that relaxation, 0.15 eV is the correction for the cell's size, mostly for the ions' polarisation beyond it. The motion and its forces are only those within the cell. By the forces that set off that motion, the phonons' mean energy is 15 meV, and so the Huang–Rhys factor is 142. The two states' parabolas cross 0.00 eV up, which is the classical barrier to capture without light. Any error in HSE06's gap passes into these energies.", "At a charge of +3, +2, +1 and −1 at least one starting structure didn't settle, or rearranged the whole cell, and is left out. In VASP the 4f electrons of Gd are held in the core, so any band edge, level or trapping that they would bring is left out.", "The levels on the other site are only for information, and are from r²SCAN's energies in the first supercell, counted from HSE06's valence-band top. On W2 it costs 0.37 eV more in mid-gap, and has (0/−1) not settled; (−1/−3) at 1.37 eV. So a lower state on another site may have been missed.", "This method gives each carrier all of its band edge's move from r²SCAN to HSE06, or none of it, though a carrier may really take a part. Carriers that several atoms near the defect share, or that spread widely only in the larger supercell, are given none, which may leave the calculated state too low at a charge of +2. That leaves the list of stable charges and the levels (+3/+2) and (+2/+1) unsettled.", "The closed shell at a charge of −1 came out unstable beside a stable open one, from whose structure it wasn't started. So a lower form or spin of it may have been missed, and its energy and levels aren't settled. That charge may be the lowest in mid-gap, so the energy there isn't settled.", "These numbers aren't settled, and are only for information. The charges that came out stable are +3, +2, +1, 0 and −3. With the Fermi level at the valence-band top, the formation energy came out at 3.43 eV at a charge of +2, 4.36 eV at +1, 5.30 eV at 0 and 7.39 eV at −1. Counted from the valence-band top, the runs put the level (+3/+2) at 0.77 eV, the level (+2/+1) at 0.93 eV, the level (+1/0) at 0.94 eV and the level (0/−3) at 1.44 eV. In mid-gap the formation energy came out at 5.27 eV.", "With the Fermi level at the valence-band top, the formation energy is 8.79 eV at a charge of −2. By these runs that charge is never stable.", "Its structure at a charge of −1 isn't described here, and may differ by bonds that are broken or made. This Gd has no valence electron left to give once the defect's charge is −3, so at +1 and +3 the further holes are on the host's atoms, some of which may have formed a new bond. Only the nearest neighbours are listed, so longer bonds may be left out. An element's sites are numbered in the order in which the structure lists them. In such a compound of W, HSE06's gap may be too wide as well as too narrow, and the levels' depths err with it. The edges' error also passes into the formation energies of charged states, and of those with a shallow or localised carrier."]}, "run_times": {"this_property": ["Our DFT code, HSE06 single point with band energies (32 atoms, 3×3×3 k-mesh, bands at 6 k-points): 4.5 min on 16 vCPUs (AMD EPYC).", "Our DFT code, r²SCAN single point with band energies (32 atoms, 54 k-points, bands at 4 k-points): 7 s on 16 vCPUs (AMD EPYC).", "Our DFT code, r²SCAN DFPT Γ-point phonons, permittivity and Born charges with their ground state (32 atoms, 36 k-points, 36-point k-mesh for the density and further k-points of its own for the field's response): 10 s on one H100 GPU.", "Our DFT code, r²SCAN DFPT Γ-point phonons with their ground state (32 atoms, 128 k-points): 2.9 min on 16 vCPUs (AMD EPYC).", "pydefect, finite-size charge corrections, 131 runs: 2 to 9 s each on 4 vCPUs, summing to 6.3 min.", "Our DFT code, r²SCAN single point, 7 runs (64 atoms, 1 k-point): from 40 s (spin-polarised, charged cell) to 1.8 min (spin-polarised) on 4 vCPUs (Intel Xeon), summing to 8.1 min.", "Its runs, timed or not, include those on the perfect crystal, and any on an element, but not those behind its hull of competing phases."]}}